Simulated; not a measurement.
{"formula": "Ag2InGaTe4", "space_group": "I-4", "property": "point defect", "of": {"defect": "In vacancy"}, "method": {"name": "r²SCAN+rVV10 supercell at one k-point, searched from several starting structures in PBEsol, corrected for its size, and set against HSE06's band edges", "program": "VASP 6.6.1, with our DFT code for the band edges and the permittivity, and pydefect 0.10.1 for the correction", "known_error": "This sort of defect wasn't checked systematically, but donors' levels deeper than 0.1 eV were 0.4 eV from measured ones on average, and anion vacancies' 0.6 eV; formation energies were 0.5 eV off for Schottky and Frenkel pairs, nearly all in halides, and a like calculation of neutral oxygen vacancies was 0.8 eV off."}, "notes": ["Charges from +1 to −3 were calculated, in a supercell of 48 atoms whose images lie 11.9 Å apart. There, at one mean-value k-point, away from Γ, VASP relaxed 27 defect structures with PBEsol, and then, with r²SCAN+rVV10, the best at each charge that the defect held. A relaxation stops, often at its first step in the second functional, once it is predicted to gain under 4 meV more in the first or 8 meV in the second, and that gain is counted. One that runs out of steps may have up to 50 meV left. The size correction (after Kumagai and Oba) uses a static permittivity of 11.9 to 12.5 by axis.", "At a charge of −1 or above, the vacancy's holes can bond the anions around it in many ways. So further starting structures brought those anions together, or moved one towards the empty site. The most promising new structures, if any, were also relaxed in r²SCAN+rVV10, and count where it finds them clearly lower. A still lower one isn't ruled out.", "The remaining notes are on the crystal's structure and ground state.", "r²SCAN+rVV10 puts Cu's and Ag's filled d levels too high, so such a compound's gap is typically 0.6 to 1.1 eV too narrow, and can close.", "With spin–orbit coupling a gap in r²SCAN+rVV10 is usually too narrow, so it needn't be nearer the real one than the gap without."], "caution": "Some of these results are doubtful; see the notes after them.", "values": {"host_band_gap_eV": 1.13, "stable_charges": [0, -1, -2, -3], "further_charges_may_be_stable": true, "transition_levels": [{"charges": "0/-1", "above_valence_band_eV": 0.18, "below_conduction_band_eV": 0.95, "kind": "probably a shallow acceptor"}, {"charges": "-1/-2", "above_valence_band_eV": 0.49, "below_conduction_band_eV": 0.64}, {"charges": "-2/-3", "above_valence_band_eV": 0.63, "below_conduction_band_eV": 0.5}], "formation_energy_with_fermi_level_at_valence_band_top_eV": {"0": 2.03, "-1": 2.21, "-2": 2.69, "-3": 3.33}, "formation_energy_with_fermi_level_in_mid_gap_eV": 1.56, "growth_for_these_energies": {"favours_the_defect": "most", "chemical_potentials_from_elements_at_0_K_eV": {"In": -1.18}, "in_equilibrium_with": ["elemental Te", "solid AgInTe₂ from the Materials Project", "solid Ag₂Te from the Materials Project"]}, "opposite_growth": {"chemical_potentials_from_elements_at_0_K_eV": {"In": -0.56}, "in_equilibrium_with": ["elemental Ag", "solid AgGaTe₂ from the Materials Project", "solid AgInTe₂ from the Materials Project", "solid GaTe from the Materials Project"], "adds_to_formation_energy_eV": 0.62}, "unpaired_electrons": {"0": 1, "-1": 0, "-2": 1, "-3": 0}}, "structure": {"cell": {"a": 6.398, "c": 12.418}, "sites": [["Ag", "2a", 0, 0, 0], ["Ag", "2c", 0, 0.5, 0.25], ["In", "2b", 0, 0, 0.5], ["Ga", "2d", 0, 0.5, 0.75], ["Te", "8g", 0.2373, 0.2573, 0.8697]], "relaxed_in": "r²SCAN+rVV10", "starting_structure": "a calculated one from the Materials Project"}, "ground_state": {"method": "r²SCAN+rVV10", "program": "our DFT code", "energy_above_hull_meV_per_atom": 2, "magnetic_order": "none"}, "notes_on_the_results": {"notes": ["Aligned by the mean electrostatic potential, HSE06's valence-band top lies 0.27 eV below r²SCAN+rVV10's, and its conduction-band bottom 0.20 eV above r²SCAN+rVV10's, whose gap is 0.67 eV with the supercell's settings. These values leave out spin–orbit coupling, which narrows the ground state's gap by 0.19 eV. Unless it is said below, a deep level stays put while those edges move, so its depth changes by that edge's shift.", "At a charge of 0 and −2 the hole has a wide orbital made of the band's own states, so that hole's energy is counted from the valence-band top, and moves with it from r²SCAN to HSE06.", "At a charge of −3, its 4 nearest Te (at first 2.80 Å away) move about 0.35 Å inwards. At a charge of −2, with one unpaired electron and 35% of the atoms' spin on two Te, its 4 nearest Te (at first 2.80 Å away) move about 0.35 Å inwards. At a charge of −1, its 4 nearest Te (at first 2.80 Å away) move by 0.3 to 0.8 Å inwards, and two Te have formed a bond of 2.87 Å. At a charge of 0, with one unpaired electron and 40% of the atoms' spin on two Te, its 4 nearest Te (at first 2.80 Å away) move by 0.3 to 0.7 Å inwards, and two Te have formed a bond of 2.87 Å.", "These energies put the crystal 2 meV per atom above its competing phases of other formulas, which is within the functional's error, so it is taken as level with them, which narrows the chemical potentials' range or fixes them.", "The following capture's numbers are only for information, and aren't settled, since a carrier has a wide orbital, which so small a cell confines. At a charge of −3 the defect can capture a hole from the valence-band top, which frees 0.63 eV. The atoms then move, by 2.1 amu^½ Å in mass-weighted distance, and give 0.05 eV to phonons, so the emission peaks at 0.58 eV. They relax too little within the cell for the phonons' energy to be told from noise, but by a classical estimate the band is 0.12 eV wide at half its height at 300 K. As it came, that energy is 17 meV, for a Huang–Rhys factor of 2.9, which is only for information. The two states' parabolas cross 1.7 eV up, which is the classical barrier to capture without light. Any error in HSE06's gap passes into these energies.", "With the Fermi level at the conduction-band bottom, Ag on In's site and a distant vacancy of Ag together cost 0.9 eV less, so there this vacancy may turn into such a pair.", "With the Fermi level at the valence-band top, the formation energy is 2.21 eV at a charge of +1. By these runs that charge is never stable, and in a larger cell the defect may not keep it.", "With the Fermi level less than 0.02 eV below the conduction-band bottom its energy is below zero, so it would form until it had pushed the Fermi level back.", "The level (0/−1) is probably shallow, since nearly all of its depth is the correction for the cell's size. The size correction reaches 1.8 eV, so the energy at a charge of −3 is less sure. The charge −2 is stable by only 0.07 eV, which is within this method's error, so it may not be stable at all."]}, "run_times": {"this_property": ["Our DFT code, r²SCAN single point, 2 runs (8 atoms): 10 s (36 k-points) and 18 s (144 k-points) on 4 vCPUs (AMD EPYC).", "Our DFT code, r²SCAN single point with band energies, 3 runs (8 atoms): from 9 s (75 k-points, bands at 4 k-points) to 27 s (5×5×5 k-mesh, bands at 80 k-points) on 4 vCPUs (AMD EPYC), summing to 49 s.", "Our DFT code, HSE06 single point, 2 runs (8 atoms, 75 k-points): 35 to 38 s each on 16 vCPUs (AMD EPYC).", "Our DFT code, r²SCAN DFPT Γ-point phonons, permittivity and Born charges with their ground state (8 atoms, 144 k-points, further k-points of its own for the field's response): 1.9 min on 16 vCPUs (AMD EPYC).", "pydefect, finite-size charge corrections, 33 runs: 2 to 3 s each on 4 vCPUs (AMD EPYC), summing to 83 s.", "Its runs, timed or not, include those on the perfect crystal, and any on an element, but not those behind its hull of competing phases."]}}